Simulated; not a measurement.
{"formula": "K3RuO3", "space_group": "Cmcm", "property": "Bader charges", "method": {"name": "r²SCAN, with Bader's analysis of the density", "program": "our DFT code", "known_error": "In our tests on over 100 crystals, our DFT code's and VASP's mean charges of an element differed by 0.01 e in the median, and by about 0.3 e at most, in perchlorates, where our DFT code's match a calculation with all the electrons."}, "notes": ["A Bader charge is not an oxidation state: in a salt it's usually smaller, and in an alloy it also counts how the atoms share the space.", "Our own script averages the atoms' charges, and gives any maximum of the density on a bond between two like atoms of a non-metal or metalloid to those atoms.", "The remaining notes are on the crystal's structure and ground state.", "r²SCAN can choose the wrong magnetic order, or give one to a crystal that really has none."], "caution": "The crystal's structure or ground state is in some doubt; see the notes after the results.", "values": {"mean_charges_e": {"K": 0.82, "Ru": 0.97, "O": -1.14}, "mean_basin_volumes_Å3": {"K": 20.3, "Ru": 23.9, "O": 17.8}}, "structure": {"cell": {"a": 9.104, "b": 11.011, "c": 5.514}, "sites": [["K", "4c", 0, 0.1076, 0.25], ["K", "8g", 0.2064, 0.385, 0.25], ["Ru", "4c", 0, 0.6975, 0.25], ["O", "4c", 0, 0.8675, 0.25], ["O", "8g", 0.1827, 0.6329, 0.25]], "relaxed_in": "r²SCAN", "starting_structure": "a calculated one from the Alexandria database"}, "ground_state": {"method": "r²SCAN", "program": "our DFT code", "energy_above_hull_meV_per_atom": 6, "magnetic_order": "antiferromagnetic"}, "notes_on_the_results": {"notes": ["The remaining notes are on the crystal's structure and ground state.", "Without a U, the gap in r²SCAN of a compound with moments on an open d shell can be several times too narrow.", "The ground state leaves out spin–orbit coupling, which is strong on Ru, and can change or remove the moments, and with them the order and any gap."]}, "run_times": {"this_property": ["Our DFT code, r²SCAN single point with Bader charges (14 atoms, 128 k-points, spin-polarised): 45 s on 16 vCPUs (Intel Xeon)."]}}